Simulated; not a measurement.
{"formula": "Na2MgAlF7", "space_group": "Imma", "property": "barrier to an ion's migration", "of": {"ion": "Na", "charge": 1, "mechanism": "interstitial", "path": "the easiest that leads in all three directions"}, "method": {"name": "r²SCAN in a supercell, on paths from nudged elastic bands in the learned potential PET-MAD", "program": "The DFT code, with UPET 0.3.1 and ASE 3.30 for the paths", "known_error": "For insulators' own interstitials we have compared only four barriers with measurements, and plain r²SCAN was 0.2 to 0.4 eV too low for F in three fluorites, and 0.06 for Ag in AgBr."}, "notes": ["The barrier is the least energy, above the lowest form of one isolated interstitial, at which the hops that were found join into one network in three directions. The energy to make the interstitial, its binding to other defects, and zero-point motion are left out.", "The supercell has 88 atoms and repeats every 10.1 Å, with the crystal's lattice held. The interstitial is made by adding Na⁺, against a uniform background charge, so no polaron goes with it.", "The potential's own figures, the hops' lengths and the size corrections come from structures that the learned potential PET-MAD relaxed and DFT didn't. The potential was trained on r²SCAN, and has no notion of charge.", "Each energy has its own size correction, for the strain between the defect and its periodic copies, which the potential finds in a cell of 176 atoms.", "An element's sites are numbered in the order in which the structure lists them.", "The search follows a limited number of forms and hops, and can miss a lower path.", "Fixed settings of the search for hops, unless a run says otherwise: BFGS relaxes the defect's forms to 0.015 eV/Å or for 150 steps, whichever comes first. Each hop is first relaxed halfway along, in up to 5 of the roomiest ways past the atoms in between. Only hops that may bear on a barrier, and a few more, get a band, by one of those ways. Another way gets one only if its middle lies below that band's top, so a lower way can be missed. A band starts with 5 to 9 images between its ends, and has springs of 1 eV/Å² and the improved tangent. FIRE moves it to 0.3 eV/Å or for 25 steps, and then, with its top image climbing and looser limits for the others, to 0.04 eV/Å or for 80 steps. A band that passes a resting place is split there. A top image that hasn't settled is then moved on its own, by BFGS. A hop is given up if its ends relax to other places, if over 0.12 eV/Å is left on its top image, or if an atom jumps over 2.2 Å between images. In a larger cell BFGS relaxes each form and saddle to 0.01 eV/Å or for 110 steps, with a saddle kept from moving along its unstable mode, or along its band if none is found. It counts as lost there if its fastest atom's distance to one of its 4 nearest neighbours changes by over 0.3 Å. Any band still running 120 minutes into the search is stopped, and so is any relaxation at 180 minutes.", "Fixed settings of the denser bands in PET-MAD: up to 12 hops that still have no saddle, and may decide the easiest path or the barrier that was asked for, get such bands from two starts, and keep the lower. Those have 7 to 35 images between their ends, whatever number the run has set, and springs of 5 eV/Å². FIRE moves them whole for up to 250 steps, and only then do their top images climb, by BFGS. They are given up 220 minutes into the search, and in this potential the search's other two limits on time are 180 minutes longer than usual.", "Fixed settings of DFT's correction of a hop: it takes up to 10 quasi-Newton steps, which start from the potential's force constants and move no atom over 0.2 Å. They end once the next is predicted to change the energy by under 0.02 eV, or 0.06 after the last that is allowed, and that change is added. A saddle whose first forces reach 0.15 eV/Å (rms) is also tested by a step off it, if any step is left.", "The remaining notes are on the crystal's structure and ground state.", "The gap of a halide in r²SCAN is typically 25 to 35% too narrow, by our tests."], "caution": "Some of these results are doubtful; see the notes after them.", "structure": {"cell": {"a": 7.027, "b": 9.977, "c": 7.299}, "sites": [["Na", "4a", 0, 0, 0], ["Na", "4c", 0.25, 0.25, 0.25], ["Mg", "4d", 0.25, 0.25, 0.75], ["Al", "4b", 0, 0, 0.5], ["F", "4e", 0, 0.25, 0.8638], ["F", "8h", 0, 0.0867, 0.2784], ["F", "16j", 0.186, 0.1125, 0.569]], "relaxed_in": "r²SCAN", "starting_structure": "a measured one from the Crystallography Open Database"}, "values": {"barrier_in_all_three_directions_eV": 0.74, "hops_calculated_in_DFT": [{"between": "form A and form B", "atoms_move_by_Å": [2.2, 1.26], "saddle_above_the_lowest_form_eV": 0.55}, {"between": "form B and form B", "atoms_move_by_Å": [2.6, 2.6], "saddle_above_the_lowest_form_eV": 0.74}, {"between": "form B and form D", "atoms_move_by_Å": [2.33, 1.16], "saddle_above_the_lowest_form_eV": 0.83}, {"between": "form A and form D", "atoms_move_by_Å": [2.74, 1.25, 1.18], "saddle_above_the_lowest_form_eV": 0.84}], "neighbours_of_the_ion_that_moves_farthest": {"at_the_limiting_saddle": "5 F at 2.07 to 2.37 Å, 1 more F at 2.61 Å and 1 Mg at 2.83 Å", "nearest_other_atom_there": "Na at 2.56 Å", "nearest_F_there_had_they_not_moved": "1.66 to 2.59 Å"}, "size_correction_in_the_barrier_eV": 0.0, "by_the_learned_potential_alone": {"barrier_in_all_three_directions_eV": 0.75, "energies_along_the_limiting_hop_without_size_correction_eV": [0.5, 0.62, 0.73, 0.74, 0.72, 0.6, 0.5], "limiting_hop_bows_by_Å": 0.4}}, "ground_state": {"method": "r²SCAN", "program": "dft", "energy_above_hull_meV_per_atom": 0, "magnetic_order": "none"}, "notes_on_the_results": {"notes": ["As the potential relaxes it, without DFT, the interstitial can rest in several forms. Form A is a pair of Na atoms 2.51 Å apart, in place of one on a site of Na2. Form B, which is 0.52 eV higher, is at (0.25, 0.07, 0.25), with 6 F at 2.10 to 2.28 Å, 2 Al at 2.79 Å and 3 Na at 2.78 to 2.94 Å. Form C, which is 0.55 eV higher, is at (0.00, 0.25, 0.44), with 6 F at 2.10 to 2.17 Å, 2 Al at 2.70 Å, 2 Mg at 2.93 Å and 2 Na at 2.81 Å. Form D, which is 0.73 eV higher, is a pair of Na atoms 2.34 Å apart, in place of one on a site of Na1.", "For the lowest interstitial and the other saddles, DFT's energy is that of a structure which the potential relaxed and DFT didn't, since DFT's forces on it were already small. The path also needs 1 other kind of hop, with a lower saddle, which this calculation left to the potential.", "On the potential's interstitial and saddle, r²SCAN found forces of 0.03 eV/Å (rms). Relaxing the saddle in r²SCAN moved atoms by up to 0.08 Å. That took 1 step for the saddle.", "Of 15 candidate hops, the potential has a finished band for 7. The search dropped 3 of the 15 beforehand, for lying over about 5 eV halfway or for sliding to another resting place. With no correction for the cell's size, it has the limiting hop's top at 0.74 eV. The lowest hops that this calculation left to the potential are one from form A to form A, in which 3 atoms move together, by 2.08, 1.25 and 1.25 Å, with its top at 0.24 eV; one from form A to form C, in which 2 atoms move together, by 2.49 and 1.26 Å, at 0.70 eV. Those with no finished band include one from form B to form B, in which 2 atoms move, by 1.83 and 1.83 Å, whose roughly relaxed middle lies at 0.56 eV.", "The easiest path, which crosses the crystal along a, takes 0.17 eV, by a calculation that rests partly on structures which only the potential relaxed.", "In the supercell the potential has 0.24 eV for the saddle that limits its own easiest path, and on the same structures, with no atom moved, a second potential, PET-OMat, has 0.15 eV."]}, "run_times": {"this_property": ["The learned potential PET-MAD, relaxations and nudged elastic bands for an interstitial's hops, then single points of the smaller cell in PET-OMat (89 atoms, at least 7 paths, minima and saddles relaxed again with 177 atoms): 34 min on 16 vCPUs (AMD EPYC).", "The learned potential PET-MAD, finite-difference Hessian to precondition DFT's steps, 5 runs (89 atoms): 67 s to 2.5 min each on 4 vCPUs (AMD EPYC), summing to 7.1 min.", "r²SCAN single point, 6 runs (89 atoms, 1 k-point, charged cell): 9 to 16 s each on 4 vCPUs (AMD EPYC), summing to 66 s.", "Together these used 9.5 vCPU-hours."]}}